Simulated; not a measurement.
{"formula": "Y2Pt4Zn3", "space_group": "Cmce", "property": "orbital make-up of the electronic states", "method": {"name": "r²SCAN, with Löwdin's projections of the states", "program": "our DFT code", "known_error": "In our tests on 61 crystals, our DFT code and VASP agreed within 0.05 eV on a centre and 1 point on a share nine times in ten, but another choice of orbitals often changes a share by 10 to 60% of itself, and typically moves a centre by 0.1 eV, or by 0.3 for an early metal's d and 0.7 for a metal's p."}, "notes": ["Our DFT code projects the states on free atoms' orbitals, made orthogonal by Löwdin's method, and our own script averages over energy, so counts and shares are approximate.", "A shell's centre is the mean energy of the middle 80% of its filled states, over all its element's atoms, and its marks are the means around their 10% and 90% points. Its count includes its share of the bonds, so a formally empty shell has one too.", "In our tests against measurement (in arXiv:1505.05245 and arXiv:2007.11150), r²SCAN put the d states of Zn and Cd 1.6 to 3.2 eV too high.", "Energies are from the Fermi level, and states are counted down to −12 eV, or −17 for Y 4d and Zn 3d. A shell may have gaps between its marks, so its centre is a mean and needn't be a level. Weight in a distant band can pull a mark far out, and the centre too.", "Densities of states are of both spins, and are converged to about 5%, except beside narrow peaks and in dips. Those at the Fermi level are averaged over about 0.1 eV, so beside a steep edge they take in its tail.", "The d shell of Y is wide enough to take in part of the neighbours' states, so its weight in the filled states and at the Fermi level can be too high.", "These states are calculated without spin–orbit coupling, which would split Pt 5d."], "caution": "Some of these results are doubtful; see the notes after them.", "structure": {"cell": {"a": 5.558, "b": 15.134, "c": 7.508}, "sites": [["Y", "8f", 0, 0.111, 0.4129], ["Pt", "8e", 0.25, 0.4411, 0.25], ["Pt", "8f", 0, 0.1778, 0.0264], ["Zn", "4a", 0, 0, 0], ["Zn", "8e", 0.25, 0.2716, 0.25]], "relaxed_in": "r²SCAN", "starting_structure": "a calculated one from the Open Quantum Materials Database"}, "values": {"filled_shells": {"Y 4d": {"electrons_per_atom": 2.1, "centre_eV": -3.14, "lower_mark_eV": -6.3, "upper_mark_eV": -0.5}, "Pt 5d": {"electrons_per_atom": 9.2, "centre_eV": -3.43, "lower_mark_eV": -5.4, "upper_mark_eV": -2.0}, "Zn 3d": {"electrons_per_atom": 10.0, "centre_eV": -7.41, "lower_mark_eV": -7.7, "upper_mark_eV": -6.6}}, "states_at_the_fermi_level_per_eV_per_atom": 0.33, "mean_states_per_eV_per_atom_in_ranges_from_the_fermi_level": {"−1.5 to 0 eV": 0.34, "−0.3 to 0 eV": 0.34, "0 to 0.3 eV": 0.39, "0 to 1.5 eV": 0.46}, "shares_at_the_fermi_level_percent": {"Y 4d": 31, "Pt 5d": 21, "Zn 3d": 1, "the rest": 46}, "states_at_the_fermi_level_per_eV_per_atom_of_its_element": {"Y 4d": 0.46, "Pt 5d": 0.16, "Zn 3d": 0.012}}, "ground_state": {"method": "r²SCAN", "program": "our DFT code", "energy_above_hull_meV_per_atom": 0, "magnetic_order": "none"}, "notes_on_the_results": {"notes": ["Within 1.5 eV of the Fermi level the density of states, per eV and atom and averaged over about 0.1 eV, is highest (0.56) at +0.65 eV. Within 1.5 eV of the Fermi level it is lowest (0.30) at −1.45 eV.", "The rest of the states lies in shells that aren't named, such as most elements' outer s, or in no orbital, as between the atoms. At the Fermi level it is so large that the named shells are a poor description. Most metals' empty p shells aren't projected on, so their neighbours' counts and shares take in part of that weight."]}, "run_times": {"this_property": ["Our DFT code, r²SCAN single point with density of states (18 atoms, 245 k-points, 1,521-point k-mesh for the density of states): 58 s on 16 vCPUs (AMD EPYC)."]}}